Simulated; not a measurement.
{"formula": "Y6Sc2Ag", "space_group": "P4_2/mnm", "property": "magnetic ground state among collinear orders", "method": {"name": "r²SCAN", "program": "dft", "known_error": "On metals with no moment on V to Ni or in an f shell in our tests, it told rightly whether a magnet has a net moment or is an antiferromagnet in 4 of 7, gave moments to 7 of 18 that have no magnetic order, and made weak magnets' moments several times too large. Its competing phases and elements may have used any of our builds. Put on one zero, their energies agreed within 0.13 meV per atom in nine of ten, but about one magnetic run in fifty ended in another state."}, "notes": ["The moments are spins alone, and a site's is that within a sphere whose radius is about 0.4 of its atom's shortest bond.", "A label such as Y1 counts that element's sites, in the structure's order.", "r²SCAN can give a metal moments that are too large, or that the real one lacks, and can choose the wrong order."], "caution": "Some of these results are doubtful; see the notes after them.", "structure": {"cell": {"a": 10.011, "c": 5.313}, "sites": [["Y", "4f", 0.3788, 0.3788, 0], ["Y", "8i", 0.0401, 0.3126, 0], ["Sc", "4g", 0.2852, 0.7148, 0], ["Ag", "2a", 0, 0, 0]], "relaxed_in": "r²SCAN", "starting_structure": "a calculated one from the Alexandria database"}, "values": {"magnetic_order": "antiferromagnetic", "kind_of_order_is_decided_in_this_method": true, "net_moment_μB_per_formula_unit": 0.0, "site_moments_μB": {"Y1": [0.1, -0.1], "Y2": [0.05, -0.05], "Sc": [0.55, -0.55]}, "list_of_orders": [{"order": "the ground state's order (spins opposed in none of the Sc–Sc pairs at 5.31 Å, all at 5.72 Å and none at 6.00 Å)", "energy_meV_per_magnetic_atom": -57}, {"order": "weak moments", "energy_meV_per_magnetic_atom": -47}, {"order": "parallel spins (0.5 μB on only half of the Sc)", "energy_meV_per_magnetic_atom": -18.3}, {"order": "parallel spins (0.4 μB on Sc)", "energy_meV_per_magnetic_atom": 0}]}, "ground_state": {"method": "r²SCAN", "program": "dft", "energy_above_hull_meV_per_atom": 102}, "notes_on_the_results": {"notes": ["By their coarse meshes of k-points, the list's energies can be several meV off.", "Spins are parallel out to 5.31 Å, and opposed in all of the Sc–Sc pairs at 5.71 Å and in none at 6.08 Å. The spins form alternating (001) layers, 2.7 Å apart.", "This is the lowest state found from 47 collinear starts. The list's distances and energies, per Sc, are from rougher runs with fewer k-points, on the structure relaxed from parallel spins. With the two compared states relaxed and with the full k-points, this state lies 44 meV per Sc below parallel spins. The list leaves out further states, from −16.6 up."]}}